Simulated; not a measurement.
{"step": "SiF2CH3* → CH3* + SiF2*", "face": "CoSi(100)", "about": "Part of a network of reactions for the thermal atomic layer deposition of CoSi on itself. The slab was cut from the crystal at rev-vdW-DF2's lattice (a = 4.419 Å), and is 7.5 Å thick, with its lowest 50% of atoms held and Co and Si outermost. In rev-vdW-DF2 it had the lowest surface energy, by only 1 to 3%, of 29 endings of 6 low-index faces that aren't polar, each in its smallest cell, at chemical potentials midway between those of the film's equilibria with its two neighbouring solids. In rev-vdW-DF2's tests of this slab with Cl, CO and an adatom, a finer k-mesh than the energies' moved an energy of adsorption by up to 0.008 eV (0.5%), a wider cell (where the site was the same) by 0.005 eV (0.3%), and more held layers by 0.01 eV (0.7%), where the percentages are of those energies' mean size. The clean slab has no moment in rev-vdW-DF2, but r²SCAN+rVV10 has a magnetic state that is 20 meV an atom lower, which isn't used.", "method": "Plane-wave PAW DFT in our DFT code. rev-vdW-DF2 made the structures and vibrations, from starts that learned potentials proposed, and r²SCAN+rVV10, optB88-vdW and RPBE are single points on those structures. optB88-vdW is close kin to rev-vdW-DF2, so their agreement shows little, and RPBE has no dispersion, so it binds large fragments too weakly. A star marks what is adsorbed. Each fragment is alone in its cell on a clean face, where a film that grows is crowded and rough. Energies are electronic, with no zero-point energy unless they say so. The slab is Co48Si48, with its lowest 48 atoms held, in a cell of 1.17 nm² by 25 Å, with a dipole correction. Its k-mesh is 2×2 shifted for structures and 3×3 for energies, which are extrapolated from a Gaussian smearing of 0.2 eV. Each energy had a search for lower electronic states. rev-vdW-DF2's also tested for a magnet, and the other methods have spin only where it found one. Wavenumbers are with the slab held still, so by the reduced mass the stretch of a bond to one of its atoms is too low, by up to about half where that atom is much the lighter. Reactants and products are each at their lowest found, and apart, from runs that aren't among those timed here. Atoms count as bonded within 1.22 times the sum of their covalent radii plus 0.1 Å, and hollows of different stacking aren't told apart.", "search": "The learned potential PET-MAD began 18 scans and 40 guesses with the bonds half made, and refined the lowest, which it also tried at 24 other places. Another learned potential climbed from 32 copies of the lowest tops. DFT tried 4 of the lowest paths, and a lower one may exist. Moves between sites and conformers are taken to be faster than the step. One calculator jumped between all these structures, which is the likely cause of any warning on its trajectory's energy.", "known_errors": ["Against 15 barriers of small molecules on Ru, Rh, Ir and NiAl, derived from measurements (three are those of functionals that match molecular beams, one of them RPBE), the mean absolute error was 0.41 eV (46% of the mean size) in rev-vdW-DF2, 0.50 (55%) in r²SCAN+rVV10, 0.35 (39%) in optB88-vdW and 0.16 (18%) in RPBE. On average rev-vdW-DF2 put the 7 from the gas 0.56 eV (77%) too low, the 5 splittings on the surface 0.29 eV (31%) too low and the 3 recombinations 0.28 eV (22%) too high. In rev-vdW-DF2, 29 differences between them of over 0.2 eV (0.87 on average) were 58% off, and 86% had the right sign. So rev-vdW-DF2 missed our pass mark (0.2 eV and 25%, with differences under 50% off and 85% right in sign). RPBE met it. Trends between faces are barely tested. No measured case had a halogen, a precursor or a large ligand, or was on Mo or a silicide.", "A random 162 steps were searched again on PET-MAD alone, about three times as hard and from another seed. In rev-vdW-DF2 its top was over 0.1 eV lower (about 14% of a typical barrier) in 24, and that much higher in 11. Only 10 of the lower ones were converged saddles that lead to the products, and those were at most 0.5 eV lower.", "As a test of the program alone, VASP made r²SCAN+rVV10 single points on the same structures for 1099 steps of smaller fragments without spin. Its barriers differed from our DFT code's by a mean 0.004 eV (0.6% of their mean size), and by at most 0.03."], "outcome": "The top is a saddle that was converged on DFT's forces, with a negative curvature along its mode. DFT relaxations from its two sides gave the structures before and after it. Those could stop at 0.05 eV/Å, so either may be a shelf and no true minimum.", "top_above_the_reactants_eV": {"rev-vdW-DF2": 0.75, "r²SCAN+rVV10": 0.7, "optB88-vdW": 0.84, "RPBE": 0.88, "range": "0.18 eV, 23% of their mean size (0.14 eV without RPBE)"}, "reaction_energy_eV": {"rev-vdW-DF2": 0.29, "r²SCAN+rVV10": 0.25, "optB88-vdW": 0.39, "RPBE": 0.42, "range": "0.17 eV, 50% of their mean size (0.14 eV without RPBE)", "signs": "agree"}, "rates": {"about": "By transition-state theory, at kT/h over the highest in free energy of the top and the two sides, with no tunnelling, diffusion or count of equivalent paths. Where two fragments meet, a constant is per site, and is to be multiplied by both coverages. The adsorbate's atoms vibrate harmonically on a rigid slab, with imaginary modes and those under 50 cm⁻¹ raised to that, which understates the entropy of what is loosely bound.", "°C": [200, 300, 400], "forward": {"rev-vdW-DF2_zero_point_change_to_the_top_eV": -0.04, "rev-vdW-DF2_prefactor_over_the_top_at_300_°C_per_s": "1.7e+12", "log10_rate_constant_per_s": {"rev-vdW-DF2": [4.7, 6.0, 7.0], "r²SCAN+rVV10": [5.2, 6.5, 7.3], "optB88-vdW": [3.7, 5.2, 6.3], "RPBE": [3.3, 4.9, 6.0], "range": [1.9, 1.6, 1.3], "range_without_RPBE": [1.5, 1.3, 1.0]}}, "backward": {"rev-vdW-DF2_zero_point_change_to_the_top_eV": -0.01, "rev-vdW-DF2_prefactor_over_the_top_at_300_°C_per_s": "2.6e+12", "log10_rate_constant_per_s": {"rev-vdW-DF2": [7.6, 8.4, 9.0], "r²SCAN+rVV10": [7.7, 8.6, 9.2], "optB88-vdW": [7.6, 8.5, 9.1], "RPBE": [7.6, 8.4, 9.0], "range": [0.1, 0.2, 0.2], "range_without_RPBE": [0.1, 0.2, 0.2]}}}, "in_rev-vdW-DF2": {"apart": {"SiF2CH3*": "Si to 1 Co", "CH3*": "C to 1 Co and 1 Si; H to 1 Co", "SiF2*": "Si to 1 Co and 1 Si"}, "along_the_path": {"before": {"eV_against_the_top_on_the_structures_mesh": -0.69, "parting_C1–Si5_Å": 1.87, "bonded": "Si to 1 Co"}, "top": {"eV_against_the_top_on_the_structures_mesh": 0.0, "parting_C1–Si5_Å": 2.17, "bonded": "C to 1 Si; Si to 1 Co and 1 Si"}, "after": {"eV_against_the_top_on_the_structures_mesh": -0.58, "parting_C1–Si5_Å": 3.64, "bonded": "C to 1 Co and 1 Si; H to 1 Co; Si to 1 Co and 1 Si"}}, "at_the_top": {"bonds_to_the_slab_Å": {"C1–Si(s)": [2.19], "Si5–Co(s)": [2.14], "Si5–Si(s)": [2.58]}, "own_bonds_Å": {"C1–H2": 1.1, "C1–H3": 1.11, "C1–H4": 1.11, "C1–Si5": 2.17, "Si5–F6": 1.61, "Si5–F7": 1.61}, "bader_charge_e": -0.19, "bader_charges_e": {"C1": -0.75, "H2": 0.05, "H3": 0.04, "H4": 0.07, "Si5": 2.1, "F6": -0.86, "F7": -0.86}, "work_function_eV": {"clean": 4.79, "with_it": 4.94}, "d_band_centre_of_the_bonded_atoms_when_clean_eV": -1.05, "largest_move_of_a_slab_atom_Å": 0.11, "wavenumbers_cm-1": "191i 32 68 97 128 180 194 257 309 369 403 622 686 807 843 1213 1344 1383 2878 2913 3036", "structure_Å": "C1 0.00 0.00 2.24; H2 -0.65 -0.88 2.35; H3 -0.63 0.90 2.09; H4 0.46 0.22 3.23; Si5 2.06 -0.63 2.01; F6 2.73 0.56 2.87; F7 1.86 -1.81 3.10; Si(s) 0.46 0.04 0.10; Co(s) 2.60 -0.98 -0.04"}}, "run_times": ["a search for a fragment's poses with the learned potential PET-MAD (103 atoms): 301 s on 16 vCPUs (AMD EPYC).", "a search for a step's saddles with the learned potential PET-MAD (103 atoms): 1,831 s on 16 vCPUs (AMD EPYC).", "rev-vdW-DF2 search for a saddle and its ends in our DFT code, with the learned potential PET-MAD choosing the steps, 2 runs (103 atoms): 443 to 962 s each on 16 vCPUs (AMD EPYC).", "rev-vdW-DF2 relaxation of a slab in our DFT code (96 atoms): 26 s on 16 vCPUs (AMD EPYC).", "rev-vdW-DF2 single point on a slab in our DFT code, with a search for lower electronic states, 3 runs (96 to 103 atoms): 18 to 857 s each on 16 vCPUs (AMD EPYC).", "r²SCAN+rVV10 single point on a slab in our DFT code, with a search for lower electronic states, 2 runs (96 to 103 atoms): 173 to 568 s each on 16 vCPUs (AMD EPYC, Intel Xeon).", "optB88-vdW single point on a slab in our DFT code, with a search for lower electronic states, 2 runs (96 to 103 atoms): 42 to 154 s each on 16 vCPUs (AMD EPYC, Intel Xeon).", "RPBE single point on a slab in our DFT code, with a search for lower electronic states, 2 runs (96 to 103 atoms): 36 to 72 s each on 16 vCPUs (AMD EPYC).", "searches for saddles and their ends with a learned potential, and not DFT (103 atoms): 32 s on one shared H100.", "rev-vdW-DF2 force constants of an adsorbate by finite differences in our DFT code, 2 runs (103 atoms): 399 to 1,316 s each on 16 vCPUs (AMD EPYC, Intel Xeon)."]}